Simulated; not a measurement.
{"series": "the step H in the O vacancy → the vacancy + H on a nearby anion, in a cell of charge +1, at the O vacancy of amorphous Al₂O₃ in a stack of Al₂O₃ on 4H-SiC(0001), by its depth at interface 1, the Si face, (0001), of 4H-SiC under Al₂O₃", "what_changes": "its depth, and with it the local bonds and strain, which differ from site to site", "about": "These values are gathered from the members' own records, and the series may have further members that aren't given here. A pair of members is compared in the methods that have both. The methods disagree on it if two put it in opposite orders, each by more than any stated margin, and it's otherwise too close to tell if one is within that margin. Signs are counted likewise. A percentage is null where the mean size is within the margin. Agreement between methods doesn't show that they're right.", "quantities": [{"quantity": "the barrier from the start, in eV", "methods_and_checks": ["Plane-wave PAW DFT, with waves that fade out about a cutoff of 510 eV and end at 561, the one k-point (¼, ¼, ¼) and 0.01 eV of Gaussian smearing. A learned potential proposed each route, and r²SCAN and HSE06 each relaxed its ends and its elastic band, unless a member's note says otherwise. The other hybrids are single points on HSE06's path, and the other functionals on r²SCAN's. Each member has its own lowest route, so the partner atoms can differ, as well as what the series changes. A route has a start and an end. Each is this route's own local minimum, with the reactants or the products side by side, and their lowest form can lie well under it. Against 10 measured activation energies of H₂'s reaction with dangling bonds and of the H's loss, with zero-point terms, HSE06 was 0.35 eV off on average (16% of their size). That missed our marks, but beat predicting no change between like cases. The others' mean misses were: HISS 0.36 eV (17%), r²SCAN 0.39 eV (18%). At the Si and Ge of a channel, its barriers counted from H₂ in the gas were on average 0.33 eV too low (21%), and its energies to free an H atom 0.48 eV too high (18%). Some of the measured barriers count from H₂ dissolved in the oxide, which could move that first error by 0.1 eV (6%) either way. Those are all in Si, SiGe, SiC or SiO₂, and no other material's, passivant's or step's energy was checked. On Al₂O₃ on 4H-SiC(0001): The disorder of so small a cell leaves a built-in field of about 0.9 V/nm in the film, in HSE06, which shifts its levels with depth."], "members": [{"member": "at a depth of 0.8 Å (O156, which was bonded to one Al and one Si)", "note": "In r²SCAN another route's end, with the products placed otherwise, lies 0.44 eV under this one's, so the barrier from there is that much higher.", "HSE06": 2.58, "HISS": 2.88, "r²SCAN": 2.59}, {"member": "at a depth of 2.9 Å (O278, which was bonded to three Al)", "HSE06": 2.23, "HISS": 2.46, "r²SCAN": 2.26}, {"member": "at a depth of 3.3 Å (O211, which was bonded to three Al)", "note": "In HSE06 and r²SCAN an atom over 5 Å away moves by over 0.4 Å between the ends, so the energies may include a change in the stack itself. In HSE06 the path passes a well of at least 0.29 eV, so it is more than one step, and only one of its tops was climbed. In r²SCAN the path passes a well of at least 0.25 eV, so it is more than one step, and only one of its tops was climbed. In r²SCAN another route's end, with the products placed otherwise, lies 0.16 eV under this one's, so the barrier from there is that much higher. The two paths differ in whether Al197–H286 changes, so some of the functionals' spread may come from that.", "HSE06": 2.85, "HISS": 3.05, "r²SCAN": 2.95}, {"member": "at a depth of 5.4 Å (O271, which was bonded to three Al)", "note": "In r²SCAN another route's end, with the products placed otherwise, lies 0.15 eV under this one's, so the barrier from there is that much higher. The two paths differ in whether O223–Al273 changes, so some of the functionals' spread may come from that.", "HSE06": 2.26, "HISS": 2.54, "r²SCAN": 2.29}], "agreement": {"margin": 0.05, "all methods": {"on_each_member's_sign": {"agree": 4, "disagree": 0}, "on_each_pair's_order": {"agree": 5, "disagree": 0, "too_close_to_tell": 1}}, "HISS against HSE06": {"on_each_member's_sign": {"agree": 4, "disagree": 0}, "on_each_pair's_order": {"agree": 5, "disagree": 0, "too_close_to_tell": 1}, "mean_difference": 0.252, "mean_absolute_difference_as_percent_of_the_mean_size": 10.2, "mean_absolute_difference_in_changes_between_members_as_percent_of_their_mean_size": 16.1}, "r²SCAN against HSE06": {"on_each_member's_sign": {"agree": 4, "disagree": 0}, "on_each_pair's_order": {"agree": 5, "disagree": 0, "too_close_to_tell": 1}, "mean_difference": 0.0425, "mean_absolute_difference_as_percent_of_the_mean_size": 1.7, "mean_absolute_difference_in_changes_between_members_as_percent_of_their_mean_size": 12.4}}}, {"quantity": "the reverse barrier, in eV", "methods_and_checks": ["Plane-wave PAW DFT, with waves that fade out about a cutoff of 510 eV and end at 561, the one k-point (¼, ¼, ¼) and 0.01 eV of Gaussian smearing. A learned potential proposed each route, and r²SCAN and HSE06 each relaxed its ends and its elastic band, unless a member's note says otherwise. The other hybrids are single points on HSE06's path, and the other functionals on r²SCAN's. Each member has its own lowest route, so the partner atoms can differ, as well as what the series changes. A route has a start and an end. Each is this route's own local minimum, with the reactants or the products side by side, and their lowest form can lie well under it. Against 10 measured activation energies of H₂'s reaction with dangling bonds and of the H's loss, with zero-point terms, HSE06 was 0.35 eV off on average (16% of their size). That missed our marks, but beat predicting no change between like cases. The others' mean misses were: HISS 0.36 eV (17%), r²SCAN 0.39 eV (18%). At the Si and Ge of a channel, its barriers counted from H₂ in the gas were on average 0.33 eV too low (21%), and its energies to free an H atom 0.48 eV too high (18%). Some of the measured barriers count from H₂ dissolved in the oxide, which could move that first error by 0.1 eV (6%) either way. Those are all in Si, SiGe, SiC or SiO₂, and no other material's, passivant's or step's energy was checked. On Al₂O₃ on 4H-SiC(0001): The disorder of so small a cell leaves a built-in field of about 0.9 V/nm in the film, in HSE06, which shifts its levels with depth."], "members": [{"member": "at a depth of 0.8 Å (O156, which was bonded to one Al and one Si)", "note": "In r²SCAN another route's end, with the products placed otherwise, lies 0.44 eV under this one's, so the barrier from there is that much higher.", "HSE06": 0.16, "HISS": 0.18, "r²SCAN": 0.1}, {"member": "at a depth of 2.9 Å (O278, which was bonded to three Al)", "HSE06": 1.19, "HISS": 1.26, "r²SCAN": 1.04}, {"member": "at a depth of 3.3 Å (O211, which was bonded to three Al)", "note": "In HSE06 and r²SCAN an atom over 5 Å away moves by over 0.4 Å between the ends, so the energies may include a change in the stack itself. In HSE06 the path passes a well of at least 0.29 eV, so it is more than one step, and only one of its tops was climbed. In r²SCAN the path passes a well of at least 0.25 eV, so it is more than one step, and only one of its tops was climbed. In r²SCAN another route's end, with the products placed otherwise, lies 0.16 eV under this one's, so the barrier from there is that much higher. The two paths differ in whether Al197–H286 changes, so some of the functionals' spread may come from that.", "HSE06": 1.37, "HISS": 1.48, "r²SCAN": 1.23}, {"member": "at a depth of 5.4 Å (O271, which was bonded to three Al)", "note": "In r²SCAN another route's end, with the products placed otherwise, lies 0.15 eV under this one's, so the barrier from there is that much higher. The two paths differ in whether O223–Al273 changes, so some of the functionals' spread may come from that.", "HSE06": 1.39, "HISS": 1.5, "r²SCAN": 1.23}], "agreement": {"margin": 0.05, "all methods": {"on_each_member's_sign": {"agree": 4, "disagree": 0}, "on_each_pair's_order": {"agree": 5, "disagree": 0, "too_close_to_tell": 1}}, "HISS against HSE06": {"on_each_member's_sign": {"agree": 4, "disagree": 0}, "on_each_pair's_order": {"agree": 5, "disagree": 0, "too_close_to_tell": 1}, "mean_difference": 0.0775, "mean_absolute_difference_as_percent_of_the_mean_size": 7.5, "mean_absolute_difference_in_changes_between_members_as_percent_of_their_mean_size": 8.0}, "r²SCAN against HSE06": {"on_each_member's_sign": {"agree": 4, "disagree": 0}, "on_each_pair's_order": {"agree": 5, "disagree": 0, "too_close_to_tell": 1}, "mean_difference": -0.128, "mean_absolute_difference_as_percent_of_the_mean_size": 12.4, "mean_absolute_difference_in_changes_between_members_as_percent_of_their_mean_size": 8.0}}}, {"quantity": "the reaction energy, in eV", "methods_and_checks": ["Plane-wave PAW DFT, with waves that fade out about a cutoff of 510 eV and end at 561, the one k-point (¼, ¼, ¼) and 0.01 eV of Gaussian smearing. A learned potential proposed each route, and r²SCAN and HSE06 each relaxed its ends and its elastic band, unless a member's note says otherwise. The other hybrids are single points on HSE06's path, and the other functionals on r²SCAN's. Each member has its own lowest route, so the partner atoms can differ, as well as what the series changes. A route has a start and an end. Each is this route's own local minimum, with the reactants or the products side by side, and their lowest form can lie well under it. Against 10 measured activation energies of H₂'s reaction with dangling bonds and of the H's loss, with zero-point terms, HSE06 was 0.35 eV off on average (16% of their size). That missed our marks, but beat predicting no change between like cases. The others' mean misses were: HISS 0.36 eV (17%), r²SCAN 0.39 eV (18%). At the Si and Ge of a channel, its barriers counted from H₂ in the gas were on average 0.33 eV too low (21%), and its energies to free an H atom 0.48 eV too high (18%). Some of the measured barriers count from H₂ dissolved in the oxide, which could move that first error by 0.1 eV (6%) either way. Those are all in Si, SiGe, SiC or SiO₂, and no other material's, passivant's or step's energy was checked. On Al₂O₃ on 4H-SiC(0001): The disorder of so small a cell leaves a built-in field of about 0.9 V/nm in the film, in HSE06, which shifts its levels with depth."], "members": [{"member": "at a depth of 0.8 Å (O156, which was bonded to one Al and one Si)", "note": "In r²SCAN another route's end, with the products placed otherwise, lies 0.44 eV under this one's, so the barrier from there is that much higher.", "HSE06": 2.41, "HISS": 2.7, "r²SCAN": 2.49}, {"member": "at a depth of 2.9 Å (O278, which was bonded to three Al)", "HSE06": 1.04, "HISS": 1.2, "r²SCAN": 1.22}, {"member": "at a depth of 3.3 Å (O211, which was bonded to three Al)", "note": "In HSE06 and r²SCAN an atom over 5 Å away moves by over 0.4 Å between the ends, so the energies may include a change in the stack itself. In HSE06 the path passes a well of at least 0.29 eV, so it is more than one step, and only one of its tops was climbed. In r²SCAN the path passes a well of at least 0.25 eV, so it is more than one step, and only one of its tops was climbed. In r²SCAN another route's end, with the products placed otherwise, lies 0.16 eV under this one's, so the barrier from there is that much higher. The two paths differ in whether Al197–H286 changes, so some of the functionals' spread may come from that.", "HSE06": 1.48, "HISS": 1.56, "r²SCAN": 1.73}, {"member": "at a depth of 5.4 Å (O271, which was bonded to three Al)", "note": "In r²SCAN another route's end, with the products placed otherwise, lies 0.15 eV under this one's, so the barrier from there is that much higher. The two paths differ in whether O223–Al273 changes, so some of the functionals' spread may come from that.", "HSE06": 0.87, "HISS": 1.04, "r²SCAN": 1.05}], "agreement": {"margin": 0.05, "all methods": {"on_each_member's_sign": {"agree": 4, "disagree": 0}, "on_each_pair's_order": {"agree": 6, "disagree": 0}}, "HISS against HSE06": {"on_each_member's_sign": {"agree": 4, "disagree": 0}, "on_each_pair's_order": {"agree": 6, "disagree": 0}, "mean_difference": 0.175, "mean_absolute_difference_as_percent_of_the_mean_size": 12.1, "mean_absolute_difference_in_changes_between_members_as_percent_of_their_mean_size": 12.6}, "r²SCAN against HSE06": {"on_each_member's_sign": {"agree": 4, "disagree": 0}, "on_each_pair's_order": {"agree": 6, "disagree": 0}, "mean_difference": 0.173, "mean_absolute_difference_as_percent_of_the_mean_size": 11.9, "mean_absolute_difference_in_changes_between_members_as_percent_of_their_mean_size": 10.1}}}]}